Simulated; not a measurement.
{"formula": "Ag4ZnAl7", "space_group": "P-3m1", "property": "optical response and colour of a metal", "method": {"name": "r²SCAN", "program": "dft", "known_error": "In our tests on 21 metals, its reflectance near 633 nm missed the measured one by 4 percentage points in the median, but by 19 to 28 in copper, TiN and AuAl₂, and in an earlier test by 38 in VN."}, "notes": ["The spectrum is that of independent particles, without local fields or spin–orbit coupling. The free electrons' damping isn't calculated, but taken as 0.1 eV. The transitions between bands are smeared by 0.1 eV, and their lifetimes, which would smooth peaks and dips, are left out.", "A reflectance is a flat surface's at normal incidence, and the colour is that of its mirror reflection in daylight. They and ε are means over polarisations. The film is free-standing and has that mean ε, and the sunlight is AM1.5G. The sphere is far smaller than the wavelength, and a value for a range is a mean over photon energy. The dip is the lowest clear local minimum from 390 to 750 nm, and its place is only rough.", "r²SCAN puts the filled d bands of Ag too high, so any transitions from them begin too low, in a true metal by some tenths of an eV.", "The lowest plasmon is taken as the first energy at which ε₁ rises through zero with an ε₂ under 2, or under 5 if that zero is sharp. The strongest peak of energy loss can lie far higher. Over 8 eV ε₁ often grazes zero, so the plasmon can be many eV wide, and another zero could have counted. Its energy hasn't been tested against measurement."], "structure": {"cell": {"a": 2.941, "c": 26.033}, "sites": [["Ag", "2d", "1/3", "2/3", 0.1641], ["Ag", "2d", "1/3", "2/3", 0.4156], ["Zn", "1a", 0, 0, 0], ["Al", "1b", 0, 0, 0.5], ["Al", "2c", 0, 0, 0.2476], ["Al", "2d", "1/3", "2/3", 0.6682], ["Al", "2d", "1/3", "2/3", 0.9197]], "relaxed_in": "r²SCAN", "starting_structure": "a calculated one from the Alexandria database"}, "values": {"unscreened_plasma_energy_of_free_electrons_eV": 6.44, "least_unscreened_plasma_energy_over_polarisations_eV": 4.59, "polarisation_of_plasmon_and_onset": "across c", "lowest_plasmon_eV": 12.97, "interband_onset_eV": null, "reflectance_percent": {"450 nm": 73, "550 nm": 75, "633 nm": 81, "650 nm": 81}, "permittivity_at_633_nm": {"ε1": -24, "ε2": 23}, "dip_in_reflectance": {"wavelength_nm": 450, "reflectance_percent": 73}, "interband_ε2": {"0.5 eV": 185, "0.75 eV": 122, "1 eV": 59, "1.25 eV": 42, "1.5 eV": 35, "2 eV": 22, "3 eV": 14, "5 eV": 2.5}, "plasmonic_quality_−ε1/ε2_at_633_nm": 1.0, "colour_CIELAB": {"L*": 90, "a*": 2, "b*": 2, "C*": 3}, "sunlight_absorbed_by_an_opaque_piece_percent": 20, "daylight_through_a_10_nm_film_percent": 15, "width_of_hyperbolic_range_eV": 0.0, "absorption_of_a_small_sphere_in_water_um2_per_um3": {"400 to 700 nm": 8.2, "700 to 1350 nm": 1.8}, "mean_interband_ε2_from_800_to_2500_nm": 82}, "ground_state": {"method": "r²SCAN", "program": "dft", "energy_above_hull_meV_per_atom": 17, "magnetic_order": "none"}, "notes_on_the_results": {"notes": ["The free electrons' plasma energy is 6.44 eV (7.2 across c and 4.6 along c). The plasmon is given for light polarised across c, where the crystal conducts best. With the transitions between bands, the lowest plasmon lies at 12.97 eV, where that polarisation's ε₁ rises through zero and ε₂, with the free electrons' part, is 0.93.", "For light polarised across c, the ε₂ of the transitions between bands is already over 1 at 0.3 eV, the lowest energy that is looked at, so no onset is given. A clear window, in which it stays under 1 just above the plasmon, is looked for only where the plasmon lies under 5 eV.", "At 633 nm, by axis, ε is −30 + 14i across c and −10 + 42i along c. Depending on the polarisation, it reflects 86% across c and 69% along c, a contrast of 17 points.", "The absorption of a small sphere of it in water has no strong, clear peak between 0.5 and 5 eV, but rises to 104 μm² per μm³ by 5 eV. The sphere's plasmon needs ε₁ near −3.5 and a small ε₂.", "From 1.20 eV to 1.50 eV, ε₁ is negative for one polarisation and positive for another. But to count as hyperbolic it has to be larger in size than ε₂ in both, and no such range is 0.05 eV wide. Within that stretch it comes nearest at 1.36 eV, where ε is −65 + 36i across c and 6.0 + 46i along c."]}, "run_times": {"this_property": ["r²SCAN single point with independent-particle optics (12 atoms, 441 k-points, 59 empty bands): 16 min on 4 vCPUs (AMD EPYC)."]}}